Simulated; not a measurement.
{"material": "amorphous Ge₈₄Al₁₆ oxide", "nominal_atomic_percent": {"Al": 5.48, "Ge": 28.77, "O": 65.75}, "how_its_cells_were_made": "The learned potential PET-MAD-S 1.6 cooled 6 melts of about 101 atoms (starting temperature 3300 to 3700 K) at 72 to 82 K/ps, with its pressure corrected to DFT's, to 45% of their starting temperature, and then to 300 K in a few ps. VASP, in r²SCAN+rVV10 without spin, then relaxed each glass's atoms and volume at 0 K. Springs kept the hot anions from pairing. So fast a quench leaves more disorder than a real glass has, and the composition may really crystallise or unmix.", "cell": "Number 4 of 6. One cell's values scatter about the glass's.", "atoms_in_the_cell": {"Al": 6, "Ge": 28, "O": 65}, "structure": {"method": "A learned potential's quench, last relaxed in r²SCAN+rVV10 by our DFT code.", "cubic_cell_side_angstrom": 11.42, "positions_angstrom": {"Al": [[10.05, 6.15, 3.68], [8.9, 6.74, 0.4], [7.14, 10.97, 7.44], [1.05, 1.79, 6.84], [8.09, 5.51, 6.02], [9.7, 6.29, 8.52]], "Ge": [[3.39, 1.93, 4.51], [7.36, 6.11, 2.83], [3.54, 4.53, 0.08], [11.0, 9.32, 3.2], [1.06, 6.6, 0.52], [1.94, 11.24, 2.67], [9.39, 10.82, 5.47], [0.54, 9.94, 7.0], [2.79, 7.01, 3.19], [5.65, 7.0, 0.09], [8.79, 2.42, 5.04], [5.29, 8.5, 2.83], [7.14, 0.39, 0.31], [0.59, 1.38, 0.45], [4.71, 4.35, 2.86], [7.89, 2.22, 9.25], [11.14, 2.51, 9.27], [10.96, 4.18, 6.58], [0.69, 7.14, 5.35], [2.81, 2.12, 9.8], [7.15, 9.12, 10.01], [4.36, 1.15, 7.38], [10.02, 4.46, 10.85], [5.11, 0.05, 2.72], [0.29, 8.69, 9.71], [6.44, 3.37, 6.79], [9.66, 9.82, 0.36], [10.14, 3.45, 2.3]], "O": [[3.6, 3.65, 10.0], [7.2, 3.55, 8.37], [7.75, 10.68, 5.84], [10.78, 2.3, 7.57], [1.42, 7.82, 10.74], [8.42, 5.91, 4.36], [1.25, 8.48, 6.25], [11.37, 2.38, 1.71], [4.87, 2.8, 7.18], [5.43, 11.29, 7.14], [10.98, 7.71, 4.0], [10.77, 6.18, 0.33], [6.44, 7.42, 3.51], [8.02, 0.83, 8.28], [3.81, 0.93, 9.03], [8.53, 8.5, 11.2], [8.56, 6.47, 7.3], [10.79, 9.97, 10.51], [0.18, 3.82, 10.43], [1.18, 9.92, 3.57], [7.18, 2.2, 5.67], [3.55, 10.95, 2.05], [0.89, 3.31, 5.89], [6.43, 10.4, 10.97], [10.96, 5.84, 5.57], [1.17, 9.73, 8.62], [10.27, 9.79, 6.59], [10.9, 4.76, 3.1], [9.7, 10.26, 3.83], [3.87, 3.58, 4.2], [1.51, 7.37, 2.04], [10.5, 8.92, 1.59], [5.02, 8.27, 1.11], [7.11, 1.84, 10.77], [1.51, 2.25, 8.62], [9.88, 1.1, 5.35], [8.99, 5.78, 10.19], [9.39, 3.02, 9.77], [11.13, 1.12, 10.39], [3.72, 8.44, 3.59], [2.98, 1.52, 6.2], [9.27, 3.93, 5.92], [8.79, 11.28, 0.75], [6.01, 10.05, 3.11], [4.83, 1.0, 4.14], [2.25, 1.77, 11.41], [7.54, 9.57, 8.45], [8.9, 2.71, 3.31], [6.18, 7.69, 10.01], [6.48, 4.89, 6.03], [10.82, 4.97, 8.12], [0.97, 0.09, 6.48], [9.2, 4.01, 0.91], [4.45, 5.91, 10.99], [4.01, 5.94, 2.58], [2.01, 1.32, 3.6], [1.96, 5.11, 0.53], [4.27, 3.56, 1.35], [10.63, 7.69, 8.86], [9.01, 6.64, 2.2], [7.09, 6.32, 0.87], [6.43, 4.59, 2.96], [6.14, 0.93, 1.63], [2.08, 6.39, 4.64], [0.79, 11.3, 1.35]]}}, "density": {"method": "The volume that VASP's r²SCAN+rVV10 gave after the learned potential's quench.", "known_error": "It was 4% from the measured density (root mean square) in 45 oxide glasses and dense films.", "g_per_cm3": 3.61}, "thermal_conductivity": {"method": "Calculated by the harmonic theory of Allen and Feldman, in r²SCAN+rVV10 without spin, by our plane-wave PAW DFT code. That relaxed the cell's atoms again at its volume, to 0.003 eV/Å, and found its force constants by perturbation theory, at 500 eV and Γ. They were interpolated to 4×4×4 wavevectors, with the long-ranged forces of the Born charges. A mode's diffusivity sums its couplings to the others by the heat flux, and we gave that sum's delta function a Gaussian's standard deviation of 1.2 meV, which is four spacings of the lower half of the modes. The modes have Bose–Einstein statistics, and the structure is frozen at every temperature. Anharmonicity, the long free paths of sound waves, any electrons' heat and a film's interfaces are left out.", "known_error": "It usually reads low, and it failed its check on films. For about 55 bulk oxide glasses at room temperature, it gave a median 0.8 of the measured value, and 0.65 to 1.1 for eight in ten. About a quarter of those were measured as diffusivities, which we multiplied by our own heat capacities. For 19 oxide and nitride films the median was 0.8 too, but that range was 0.5 to 1.6, and it predicted the changes between one laboratory's films no better than assuming none. In–Zn and In–Ga–Zn oxides read 0.45 to 0.75, and no oxide of Hf or Zr could be checked. Other temperatures are nearly unchecked, and the cold values can be much lower still, as Si₃N₄'s was at 100 K.", "at_300_k_w_per_m_k": 0.607, "along_x_y_and_z_at_300_k_w_per_m_k": [0.567, 0.604, 0.651], "by_temperature_w_per_m_k": {"100 K": 0.355, "150 K": 0.461, "200 K": 0.527, "250 K": 0.573, "300 K": 0.607, "400 K": 0.652, "500 K": 0.679, "600 K": 0.695}}, "dielectric_response": {"method": "Perturbation theory in r²SCAN+rVV10 by our DFT code, on a shifted 2×2×2 mesh, with the ions' part from the harmonic modes at Γ. One soft mode can dominate that part in a cell.", "known_error": "These weren't themselves checked against measurements. In 356 oxide cells both constants were a median 2% above those of a method in VASP, whose static constant erred by about 25% against measured oxides. That one was 1.6 to 1.8 times too high for five of nine films with much La or Zr, and only 0.4 to 0.6 of the four highest measured constants, those of Nb₂O₅, SrTa₂O₆, LaLuO₃ and a bismuth borate.", "electronic_dielectric_constant": 2.67, "static_dielectric_constant": 6.27, "mean_born_charges_e": {"Al": 2.79, "Ge": 3.26, "O": -1.66}}, "run_times": ["r²SCAN+rVV10 relaxation, perturbation theory with a field and Allen–Feldman sums in our DFT code (99 atoms): 562 s on 16 vCPUs (AMD EPYC)."]}